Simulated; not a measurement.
{"formula": "Be4Si2O7(OH)2", "space_group": "Cmc2_1", "property": "electric field gradients and quadrupole couplings", "method": {"name": "r²SCAN", "program": "dft", "known_error": "In our tests on 74 crystals, 83 quadrupole couplings of various elements lay typically 10% from the measured ones, and within 25% four times in five, though small ones can be far off."}, "notes": ["The gradients are for atoms at rest. Vzz is the tensor's principal value of largest size. A coupling is the size of eQVzz/h, for the isotope's tabulated quadrupole moment Q (Stone, IAEA, INDC(NDS)-0833, 2021). A site's number counts its element's sites in the structure's order.", "Our tests had no ²H. Where water or a CH₃, NH₃ or NH₄ group turns, a measured coupling is an average, and can be far smaller.", "The remaining notes are on the crystal's structure and ground state.", "The gap in r²SCAN is typically 20 to 30% too narrow, by our tests."], "caution": "Some of these results are doubtful; see the notes after them.", "values": {"sites": {"Be1": {"Vzz_1e21_V_per_m2": -0.193, "asymmetry": 0.52, "isotope": "9Be", "quadrupole_coupling_size_MHz": 0.247, "highest_NQR_line_MHz": 0.129}, "Be2": {"Vzz_1e21_V_per_m2": -0.139, "asymmetry": 0.59, "isotope": "9Be", "quadrupole_coupling_size_MHz": 0.178, "highest_NQR_line_MHz": 0.094}, "H1": {"Vzz_1e21_V_per_m2": 4.17, "asymmetry": 0.08, "isotope": "2H", "quadrupole_coupling_size_MHz": 0.288, "highest_NQR_line_MHz": 0.222}, "H2": {"Vzz_1e21_V_per_m2": 4.1, "asymmetry": 0.08, "isotope": "2H", "quadrupole_coupling_size_MHz": 0.283, "highest_NQR_line_MHz": 0.218}, "Si": {"Vzz_1e21_V_per_m2": 0.44, "asymmetry": 0.65}, "O1": {"Vzz_1e21_V_per_m2": 12.2, "asymmetry": 0.54, "Vzz_axis": "towards a neighbouring H", "isotope": "17O", "quadrupole_coupling_size_MHz": 7.55, "highest_NQR_line_MHz": 2.16}, "O2": {"Vzz_1e21_V_per_m2": 11.9, "asymmetry": 0.55, "Vzz_axis": "towards a neighbouring H", "isotope": "17O", "quadrupole_coupling_size_MHz": 7.37, "highest_NQR_line_MHz": 2.1}, "O3": {"Vzz_1e21_V_per_m2": 8.58, "asymmetry": 0.21, "Vzz_axis": "along a", "isotope": "17O", "quadrupole_coupling_size_MHz": 5.31, "highest_NQR_line_MHz": 1.58}, "O4": {"Vzz_1e21_V_per_m2": -5.87, "asymmetry": 0.73, "Vzz_axis": "at 83° to its shortest bond (to Be)", "isotope": "17O", "quadrupole_coupling_size_MHz": 3.64, "highest_NQR_line_MHz": 1.01}, "O5": {"Vzz_1e21_V_per_m2": -5.97, "asymmetry": 0.8, "Vzz_axis": "at 88° to its shortest bond (to Si)", "isotope": "17O", "quadrupole_coupling_size_MHz": 3.69, "highest_NQR_line_MHz": 1.01}, "O6": {"Vzz_1e21_V_per_m2": -6.14, "asymmetry": 0.72, "Vzz_axis": "at 88° to its shortest bond (to Si)", "isotope": "17O", "quadrupole_coupling_size_MHz": 3.8, "highest_NQR_line_MHz": 1.05}}}, "structure": {"cell": {"a": 8.703, "b": 15.224, "c": 4.564}, "sites": [["Be", "8b", 0.1723, 0.0528, 0], ["Be", "8b", 0.1737, 0.2797, 0.4949], ["H", "4a", 0, 0.1336, 0.7932], ["H", "4a", 0, 0.1997, 0.2804], ["Si", "8b", 0.1749, 0.3859, 0.9966], ["O", "4a", 0, 0.089, 0.9438], ["O", "4a", 0, 0.2439, 0.433], ["O", "4a", 0, 0.4159, 0.9345], ["O", "8b", 0.2065, 0.2905, 0.8448], ["O", "8b", 0.2085, 0.0429, 0.3499], ["O", "8b", 0.2098, 0.3757, 0.345]], "relaxed_in": "r²SCAN", "starting_structure": "a measured one from the Crystallography Open Database"}, "ground_state": {"method": "r²SCAN", "program": "dft", "energy_above_hull_meV_per_atom": 0, "magnetic_order": "none"}, "notes_on_the_results": {"notes": ["By Löwdin's projections, O1's p orbital along the axis of Vzz holds 1.48 electrons, and the two across it 1.78 each on average; O2's p orbital along the axis of Vzz holds 1.48 electrons, and the two across it 1.78 each on average; O3's p orbital along the axis of Vzz holds 1.58 electrons, and the two across it 1.80 each on average. These counts move charge from anions to cations, so they compare only between sites with like neighbours, and to about 0.03 electron. In our tests such counts followed large changes of a gradient, but not always those of about 10%.", "Where the asymmetry is near 1, Vzz's sign and axis say little."]}, "run_times": {"this_property": ["r²SCAN single point with electric field gradients (34 atoms, 120 k-points): 8 s on 16 vCPUs (AMD EPYC).", "r²SCAN single point (34 atoms, 120 k-points): 19 s on 16 vCPUs (AMD EPYC).", "Together these used 7.2 vCPU-minutes."]}}